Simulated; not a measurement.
{"formula": "Ba3Cr2O8", "space_group": "R-3m", "property": "relaxed structure and ground state", "method": {"name": "r²SCAN+rVV10", "program": "dft", "in_general": "The crystal is relaxed with density functional theory in a plane-wave PAW code, using r²SCAN+rVV10, with spin. That is r²SCAN, a meta-GGA functional, with the nonlocal rVV10 term for dispersion forces. DFT starts from a learned potential's guess (PET-MAD or PET-OMat) where that lies near the starting structure, and from the starting structure too where the guess goes far. A few collinear magnetic orders are tried wherever a moment survives, and the relaxation keeps the starting symmetry unless such an order lowers it. All this is at 0 K, for perfectly ordered crystals, without zero-point energy, spin–orbit coupling or a Hubbard U."}, "structure": {"cell": {"a": 5.706, "c": 21.327}, "sites": [["Ba", "3a", 0, 0, 0], ["Ba", "6c", 0, 0, 0.2058], ["Cr", "6c", 0, 0, 0.407], ["O", "6c", 0, 0, 0.3282], ["O", "18h", 0.1615, 0.8385, 0.5655]], "relaxed_in": "r²SCAN+rVV10", "starting_structure": "a measured one from the Crystallography Open Database", "before_relaxation": {"space_group": "R-3m", "cell": {"a": 5.745, "c": 21.388}, "sites": [["Ba", "3a", 0, 0, 0], ["Ba", "6c", 0, 0, 0.2059], ["Cr", "6c", 0, 0, 0.407], ["O", "6c", 0, 0, 0.3287], ["O", "18h", 0.1617, 0.8383, 0.5654]]}}, "values": {"volume_Å3_per_atom": 15.42, "density_g_per_cm3": 5.33, "formation_energy_eV_per_atom": -2.782, "cohesive_energy_eV_per_atom": 5.63, "band_gap_eV": 0.16, "least_direct_gap_eV": 0.16, "magnetic_order": "antiferromagnetic", "net_spin_moment_μB_per_formula_unit": 0.0, "largest_atomic_spin_moment_μB": 0.74}, "measured": ["Measured at an unlisted temperature: a = 5.745 Å and c = 21.388 Å (Aczel et al., Acta Crystallographica E, 2007; COD 2216715). The relaxed volume is 1.6% smaller. In the measured cell, the relaxed fractional coordinates put every atom within 0.02 Å of its measured place."], "notes_on_the_results": {"notes": ["Relaxed Ba₃Cr₂O₈: space group R-3m, 13 atoms in the primitive cell, 15.42 Å³ per atom, 5.33 g/cm³", "Neighbours: Ba1 has 12 O (6 at 2.75 and 6 at 3.30 Å). Ba2 has 10 O (1 at 2.61, 3 at 2.80 and 6 at 2.91 Å). Cr has 4 O (1 at 1.68 and 3 at 1.70 Å) [CrO₄ tetrahedron]. O1 has 1 Cr at 1.68 Å and 4 Ba (1 at 2.61 and 3 at 3.30 Å). O2 has 1 Cr at 1.70 Å and 4 Ba (1 at 2.75, 1 at 2.80 and 2 at 2.91 Å). The shortest Ba–Cr distance is 3.49 Å, Ba–Ba 3.69 Å and Cr–Cr 3.97 Å.", "Formation energy: −2.782 eV per atom, from bcc Ba (space group Im-3m), antiferromagnetic bcc Cr (space group Im-3m) and O₂ molecules.", "Magnetism: undecided, since the lowest states are too close to rank with confidence. One has a net moment of 2.0 μB per formula unit, and the results here are for another, which is antiferromagnetic, with no net moment. Spins are opposed in all of the Cr–Cr pairs at 3.97 Å and in none at 4.55 Å. The spins form (001) layers 3.1 to 4.0 Å apart, two up and two down. The moments within atomic spheres, whose radii are about 0.4 of each atom's shortest bond and so grow with it, are Cr ±0.74 μB.", "This is the lowest state found from 24 collinear starts. On one structure close to the final one, rougher runs with fewer k-points give the states these energies in meV per Cr, by the share of Cr–Cr pairs that are opposed: this order (all at 3.97 Å and none at 4.55 Å), −0.6; parallel, 0; all at 3.97 Å and all at 4.55 Å, +0.3; none at 3.97 Å and 1/3 at 4.55 Å, +2.6. With each relaxed and with the full k-points, this state lies 0.6 meV per Cr below parallel spins. The list leaves out further states, from +3.6 up.", "The starting symmetry leaves electrons in a partly filled degenerate level, so strains that split it were tried too, and led to this state. Parallel spins weren't found with the same distortion, so the small difference between the two may hold more than a coupling of the spins, and isn't counted as one.", "That distortion shifts atoms by up to 0.05 Å, which is averaged out in the structure above.", "Band gap (r²SCAN+rVV10): 0.16 eV, direct. That is in the zone of the magnetic cell, which is twice as large as the crystal's primitive cell and folds its bands."]}, "run_times": {"this_calculation": ["r²SCAN+rVV10 single point, 10 runs (13 atoms): from 6 s (108 k-points, light settings) to 32 s (4×4×4 k-mesh, spin-polarised) on 4 vCPUs (AMD EPYC), summing to 3.0 min.", "r²SCAN+rVV10 single point, 24 runs (spin-polarised): from 8 s (13 atoms, 100 k-points, light settings) to 59 s (26 atoms, 392 k-points) on 16 vCPUs, summing to 8.1 min.", "r²SCAN+rVV10 relaxation, 5 runs (13 atoms, spin-polarised): from 41 s (200 k-points, 2 steps) to 3.4 min (100 k-points, 13 steps) on 16 vCPUs (AMD EPYC), summing to 8.9 min.", "r²SCAN+rVV10 single point with band energies, 2 runs (26 atoms, 392 k-points, spin-polarised): 55 s (bands at 21 k-points) and 75 s (bands at 106 k-points) on 16 vCPUs (AMD EPYC).", "Together these used 5.3 vCPU-hours."]}}